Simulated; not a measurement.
{"reaction": "[Ru(OH)₄(H₂O)₂] + e⁻ ⇌ [Ru(OH)₄(H₂O)₂]⁻", "what": "Reduction of Ru(IV) with only water's ligands, at a net charge of 0, to Ru(III), with no proton", "about": "An equilibrium in water at 25 °C and infinite dilution, of the sort that decides what wet etches, cleans and polishes dissolve and keep in solution. A complex here has one central atom, and is given in its lowest form found, with whatever number of bound waters that has. Ions and ligands are crossed to fill series, so many of these species would really precipitate, polymerise or react further, or form too slowly to be seen, and none of that is considered.", "series": ["Reduction of M(IV) with only water's ligands, at a net charge of 0, to M(III), with no proton", "Reduction of Ru(IV) with only water's ligands, at a net charge of q, to Ru(III), with no proton"], "method": {"solvent": "There are two models of the water, both inside a continuum. The fuller one gives each solute 12 explicit outer waters, beyond any that are bound to its centre. The other has no outer waters. The continuum has no hydrogen bonds, and hydrates small or highly charged ions too weakly, so without outer waters a reaction that neutralises charge is often too favourable by many powers of ten.", "structures": "The learned potential OrbMol-v2, with a cheap continuum and corrections from DFT, searched the number of bound waters, the donors, the protons' places, the shape and the conformation. The lowest forms were then relaxed in B3LYP-D4 by PySCF, in C-PCM water with SMD's radii, with def2-SVP on H to F, def2-TZVP on heavier atoms (less the main groups' f functions), and diffuse functions on N, chalcogens and halogens. They were ranked by their free energy in ωB97M-V, the main method, less 8 kJ/mol for each bound water, which is our estimate of its gain from outer waters. The lowest was given outer waters, as were any close second and any likely form with one or two more bound waters, which may last only among outer ones. The lowest of those was then taken, by that method and the potential's vibrations, or by DFT's own where those were in doubt. It's used in every method. The model with no outer waters uses the form from which that cluster was begun, which needn't be its own lowest. Except under its clusters, a species is described below as it is with no outer waters.", "outer_waters": "The learned potential searched about 250 arrangements of the outer waters on that form, and B3LYP-D4 relaxed the whole of the likeliest cluster in which the solute keeps its protons and ligands. Its vibrations are from one-sided differences of DFT's forces, less the potential's estimate of their anharmonic error. A solute X has the chemical potential of X(H₂O)₁₂, less that of (H₂O)₁₂ at a twelfth of the liquid's concentration. One minimum so stands for the liquid's many arrangements. Bound waters may come off as it relaxes, which leaves more than 12 outer ones, and those further ones are subtracted at water's own chemical potential. The solute's conformation isn't searched again among the waters, so it may keep an inner hydrogen bond that they would really open. A free ligand, or an ion with only water's ligands, usually has the mean of two or three independent searches. Any CCSD(T) value with outer waters is ωB97M-V's, plus what CCSD(T) changes in the reaction without them, in which each proton is for this counted as H₃O⁺ less H₂O. There is none if a species has another form among the waters.", "free_energies": "All methods share the terms for nuclear motion: a rigid rotor with B3LYP-D4's unscaled harmonic vibrations, from differences of its forces, with Grimme's free-rotor entropy for modes under about 100 cm⁻¹. Small imaginary wavenumbers, which waters' nearly free turns often give, count as real. The terms include the spin's multiplicity and the symmetry number, which for a complex and its clusters is that of its donors on the nearest ideal polyhedron, halved if it's chiral and its ligand isn't. A linear complex has the whole molecule's, if that is larger. Other forms, conformers and orbital degeneracy aren't counted. Solutes are at 1 mol/L, and water is the pure liquid.", "stand_ins": "So it searched again, with a closed-shell element standing in for the centre, for the forms and outer waters of [Ru(OH)₄(H₂O)₂]⁻. DFT relaxed both results with the real element, and the second was taken if it was clearly lower or a new form.", "energies": "Final energies are single points by PySCF, in the def2-TZVPD basis with density fitting, in SMD's continuum of water at 25 °C, with SMD18's radii for Br and I and at least 2 Å for each metal. Elements past Kr have def2's scalar-relativistic core potentials, and there is no other relativity, no spin–orbit coupling and no counterpoise correction. The second continuum is C-PCM, with 1.2 times the van der Waals radii (1.32 Å for H, and at least 2.4 Å for metals) and no surface tensions. The values in a vacuum are on the same structures. There most ions with two or more negative charges don't bind their last electrons, which only the basis holds in. Open shells are unrestricted. Several fillings of the centre's open shell were tried where its levels lie close. ", "water": "With outer waters, a water molecule's chemical potential is the step from (H₂O)₁₂ to (H₂O)₁₃, by the means of about 16 searches of each. Without them, it's that of one molecule in the continuum, at 55.34 mol/L.", "protons": "With outer waters, the proton's chemical potential is calculated, as the step from (H₂O)₁₂ to H⁺(H₂O)₁₂. Without them it isn't calculated: its hydration free energy is −1112.5 kJ/mol, which Tissandier and colleagues derived from measurements (as given by Kelly, Cramer and Truhlar, J. Phys. Chem. B 111, 408).", "electrons": "The electron is at the standard hydrogen electrode, with H₂ gas at 1 bar calculated in the same method.", "properties": "Charges, spins and Wiberg's bond orders are of ωB97M-V's orbitals in SMD, in intrinsic atomic orbitals that are built on the free atoms' Hartree–Fock orbitals. The frontier levels are that calculation's too, where the lowest empty one is often a diffuse state, and the dipole is about the centre of mass.", "tests": "Of 464 species that were searched again with twice the starts, 13 came out over 14 kJ/mol lower with outer waters, which is 2.5 powers of ten in a constant, and 13 as much higher. The largest fall was 25 kJ/mol. Of 925 searches of outer waters on ions that had several, 1 ended over 25 kJ/mol above their middle one, or the lower of two. Such a stray is left out, but wouldn't be noticed in a complex with a ligand, which nearly always has only one. In 189 reactions with no outer waters, ωB97M-V/def2-QZVPPD was 2.9 kJ/mol from the main method on average (4.2% of their free energies' mean size). In 189 reactions with no outer waters, ωB97M-V by Psi4 was 0.9 kJ/mol from the main method on average (1.3% of their free energies' mean size).", "runs": "The runs below include those on rival forms, whose warnings needn't apply to the forms that are used."}, "results": [{"model": "with 12 outer waters", "equation": "[Ru(OH)₄(H₂O)₂] + e⁻ ⇌ [Ru(OH)₄(H₂O)₂]⁻", "known_error": "Against 76 potentials that were measured, or follow from measured constants, ωB97M-V's values with 12 outer waters were 0.20 V off on average (34% of their mean size), with a mean error of +0.12. The other methods' average misses were: PBE0-D3(BJ) 0.19, r²SCAN-D4 0.31, CCSD(T) 0.08 (on 12). Between like-charged cases that differ only in the ion or the ligand, the 104 changes were off by 35% of their measured mean size, and 96% of the 83 of 0.2 V or more had the right sign. Within one oxidation state, the 46 changes were off by 14% of their measured mean size, and 100% of the 35 of 0.2 V or more had the right sign. The check of ωB97M-V, whose marks were 0.3 V, 50% and 85%, was passed. For the 5 with this case's charges, the mean error was +0.05, with a standard deviation of 0.33. For the 47 with only water's ligands, the mean error was +0.14, with a standard deviation of 0.27. Too few have this ion to give an error for those.", "scatter": "Independent searches of one solute's outer waters scatter by about 6 kJ/mol, which here is a standard deviation of about 0.06 in the value.", "standard potential against the hydrogen electrode, in V": {"ωB97M-V": 0.35, "PBE0-D3(BJ)": 0.12, "r²SCAN-D4": -0.27}, "agreement": "The 3 methods differ in sign, and span 0.62, or 177% of ωB97M-V's value. They share the structures and the model of the water, whose errors aren't in that spread."}, {"model": "with no outer waters", "equation": "[Ru(OH)₄(H₂O)₂] + e⁻ ⇌ [Ru(OH)₄(H₂O)₂]⁻", "known_error": "Against 76 potentials that were measured, or follow from measured constants, ωB97M-V's values with no outer waters were 0.47 V off on average (83% of their mean size), with a mean error of +0.43. The other methods' average misses were: PBE0-D3(BJ) 0.36, r²SCAN-D4 0.27, LC-ωPBE-D3(BJ) 0.44, CCSD(T) 0.29 (on 12). Between like-charged cases that differ only in the ion or the ligand, the 104 changes were off by 29% of their measured mean size, and 99% of the 83 of 0.2 V or more had the right sign. Within one oxidation state, the 46 changes were off by 18% of their measured mean size, and 100% of the 35 of 0.2 V or more had the right sign. The check of ωB97M-V, whose marks were 0.3 V, 50% and 85%, was missed. For the 5 with this case's charges, the mean error was +0.32, with a standard deviation of 0.23. For the 47 with only water's ligands, the mean error was +0.43, with a standard deviation of 0.37. Too few have this ion to give an error for those.", "standard potential against the hydrogen electrode, in V": {"ωB97M-V": 0.13, "PBE0-D3(BJ)": -0.31, "r²SCAN-D4": -0.69, "LC-ωPBE-D3(BJ)": -0.11}, "agreement": "The 4 methods differ in sign, and span 0.82, or 631% of ωB97M-V's value. They share the structures and the model of the water, whose errors aren't in that spread.", "in_another_continuum": {"ωB97M-V in C-PCM": -0.07}}], "free_energy's_parts_kJ_per_mol, with H₂ as the reductant": {"ωB97M-V energy in a vacuum": 1363.4, "ωB97M-V SMD solvation": -237.4, "the protons' cited hydration": -1112.5, "B3LYP-D4 nuclear motion, with spin and symmetry": -26.4, "total with no outer waters": -12.9, "ωB97M-V change to the model with outer waters": -20.9, "total with 12 outer waters": -33.8}, "species": [{"species": "[Ru(OH)₄(H₂O)₂]", "spin": "triplet", "spins_tried": ["triplet", "singlet"], "ωB97M-V_⟨S²⟩": 2.009, "coordination_number": 6, "shape": "octahedral", "opposite_each_other": ["H₂O and OH", "H₂O and OH", "OH and OH"], "bonds_to_the_centre": [{"donor": "OH", "B3LYP-D4_lengths_Å": [1.929, 1.934, 1.95, 1.952], "ωB97M-V_bond_orders": [0.72, 0.7, 0.64, 0.62]}, {"donor": "H₂O", "B3LYP-D4_lengths_Å": [2.162, 2.179], "ωB97M-V_bond_orders": [0.24, 0.23]}], "ωB97M-V_charges_e": {"Ru": 1.66, "OH, on average": -0.5, "H₂O, on average": 0.17}, "ωB97M-V_spin_on_the_centre": 1.62, "most_positive_proton": {"on": "O", "ωB97M-V_charge_e": 0.441, "B3LYP-D4_bond_length_Å": 0.972}, "ωB97M-V_levels_eV": {"highest filled": -9.593, "lowest empty": -0.676}, "ωB97M-V_dipole_D": 7.55, "ωB97M-V_SMD_solvation_energy_kJ_per_mol": -168.4, "B3LYP-D4_zero_point_energy_kJ_per_mol": 272.6, "symmetry_number": 2, "searched": {"relaxations by the learned potential": 660, "constitutions ranked by DFT": 35, "forms that DFT began to relax": 18}, "other_forms": [{"form": "[Ru(OH)₄(H₂O)]", "spin": "singlet", "shape": "trigonal bipyramidal", "donors": {"OH": 4, "H₂O": 1}, "free_energy_above_it_with_no_outer_waters_kJ_per_mol": {"ωB97M-V": -3.7, "PBE0-D3(BJ)": -0.7, "r²SCAN-D4": 13.5, "LC-ωPBE-D3(BJ)": 5.0}}, {"form": "[Ru(OH)₄(H₂O)₂]", "spin": "singlet", "shape": "octahedral", "donors": {"OH": 4, "H₂O": 2}, "free_energy_above_it_with_no_outer_waters_kJ_per_mol": {"ωB97M-V": 23.1, "PBE0-D3(BJ)": 33.4, "r²SCAN-D4": 35.5, "LC-ωPBE-D3(BJ)": 38.4}}], "B3LYP-D4_harmonic_wavenumbers_cm⁻¹": "72 144 150 158 173 186 194 210 220 242 244 259 278 344 345 358 391 517 525 532 569 582 614 705 723 782 794 969 1042 1583 1586 3720 3729 3736 3755 3768 3769 3794 3803", "B3LYP-D4_atoms_Å": "Ru 0.000 0.000 0.000; O 0.219 -0.284 -1.901; O -0.258 0.509 2.085; O 1.196 -1.443 0.544; O -1.458 1.264 -0.281; O 1.433 1.289 -0.080; O -1.536 -1.532 0.205; H -0.392 -0.972 -2.211; H -1.162 -2.372 0.525; H -0.619 -0.210 2.632; H 1.730 1.373 -1.003; H -1.634 1.404 -1.226; H 0.565 0.786 2.522; H 2.129 -1.179 0.498; H -1.985 -1.751 -0.630", "forms_compared_with_outer_waters": {"about": "Each is from its own search, and as DFT left it. Their free energies are by ωB97M-V and the learned potential's vibrations, and are unsure by about 10 kJ/mol. ", "forms": [{"form": "[Ru(OH)₄(H₂O)₂]", "spin": "triplet", "shape": "octahedral", "donors": {"OH": 4, "H₂O": 2}, "free_energy_kJ_per_mol": 0}, {"form": "[Ru(OH)₄(H₂O)]", "spin": "singlet", "shape": "trigonal bipyramidal", "donors": {"OH": 4, "H₂O": 1}, "free_energy_kJ_per_mol": 35}]}, "its_clusters_with_outer_waters": [{"hydrogen_bonds_given_to_the_outer_waters": 7, "hydrogen_bonds_taken_from_them": 6, "ωB97M-V_charge_on_them_e": -0.02, "B3LYP-D4_bonds_to_the_centre_Å": {"OH": [1.943, 1.949, 1.969, 1.976], "H₂O": [2.1, 2.101]}, "ωB97M-V_chemical_potential_less_that_with_no_outer_waters_kJ_per_mol": -36.6}, {"hydrogen_bonds_given_to_the_outer_waters": 7, "hydrogen_bonds_taken_from_them": 7, "ωB97M-V_charge_on_them_e": -0.07, "B3LYP-D4_bonds_to_the_centre_Å": {"OH": [1.931, 1.963, 1.969, 1.979], "H₂O": [2.084, 2.101]}, "ωB97M-V_chemical_potential_less_that_with_no_outer_waters_kJ_per_mol": -42.4}], "the_first_cluster's_B3LYP-D4_atoms_Å": "Ru 0.000 0.000 0.000; O 0.025 0.120 -1.965; O -0.073 -0.010 2.100; O 1.621 -1.126 0.082; O -1.697 0.956 0.061; O 1.072 1.615 0.137; O -1.043 -1.820 -0.095; H -0.517 -0.596 -2.357; H -1.762 -1.992 0.575; H -0.141 -0.917 2.535; H 1.377 1.969 -0.725; H -1.785 1.623 -0.642; H 0.696 0.477 2.493; H 2.374 -0.624 0.434; H -1.377 -2.039 -1.003; O 2.085 1.543 2.588; H 1.903 2.355 3.085; H 1.853 1.750 1.644; O 1.388 -3.530 1.379; H 0.933 -4.121 0.735; H 1.500 -2.675 0.896; O 0.640 -3.907 -2.863; H 0.885 -4.435 -3.638; H 1.412 -3.296 -2.682; O 2.254 0.330 -3.391; H 2.004 0.316 -4.327; H 1.394 0.241 -2.887; O 1.878 2.947 -2.313; H 2.159 2.134 -2.783; H 0.919 3.007 -2.510; O -1.439 -2.194 -2.697; H -2.237 -2.423 -3.196; H -0.758 -2.886 -2.900; O -3.532 0.392 1.921; H -2.899 0.675 1.206; H -4.414 0.621 1.591; O -2.843 -2.204 1.826; H -3.219 -1.285 1.913; H -3.593 -2.796 1.666; O -0.376 -2.410 3.133; H -1.282 -2.527 2.777; H 0.217 -2.922 2.525; O 2.607 -2.223 -2.190; H 2.622 -1.431 -2.768; H 2.245 -1.863 -1.339; O 0.099 -5.175 -0.471; H -0.858 -5.089 -0.344; H 0.273 -4.762 -1.351; O -0.930 2.565 -2.519; H -1.437 2.599 -3.343; H -0.630 1.621 -2.428"}, {"species": "[Ru(OH)₄(H₂O)₂]⁻", "spin": "doublet", "spins_tried": ["doublet", "quartet"], "ωB97M-V_⟨S²⟩": 0.753, "coordination_number": 6, "shape": "octahedral", "opposite_each_other": ["H₂O and OH", "H₂O and OH", "OH and OH"], "bonds_to_the_centre": [{"donor": "OH", "B3LYP-D4_lengths_Å": [1.974, 2.026, 2.028, 2.051], "ωB97M-V_bond_orders": [0.62, 0.5, 0.49, 0.47]}, {"donor": "H₂O", "B3LYP-D4_lengths_Å": [2.2, 2.202], "ωB97M-V_bond_orders": [0.22, 0.22]}], "ωB97M-V_charges_e": {"Ru": 1.29, "OH, on average": -0.64, "H₂O, on average": 0.13}, "ωB97M-V_spin_on_the_centre": 0.87, "most_positive_proton": {"on": "O", "ωB97M-V_charge_e": 0.429, "B3LYP-D4_bond_length_Å": 0.972}, "ωB97M-V_levels_eV": {"highest filled": -7.73, "lowest empty": 0.732}, "ωB97M-V_dipole_D": 8.54, "ωB97M-V_SMD_solvation_energy_kJ_per_mol": -405.8, "B3LYP-D4_zero_point_energy_kJ_per_mol": 265.1, "symmetry_number": 2, "searched": {"relaxations by the learned potential": 1296, "constitutions ranked by DFT": 42, "forms that DFT began to relax": 42}, "other_forms": [{"form": "[Ru(OH)₄]⁻", "spin": "quartet", "shape": "square planar", "donors": {"OH": 4}, "free_energy_above_it_with_no_outer_waters_kJ_per_mol": {"ωB97M-V": -3.0, "PBE0-D3(BJ)": -31.8, "r²SCAN-D4": -45.1, "LC-ωPBE-D3(BJ)": -20.5}}], "B3LYP-D4_harmonic_wavenumbers_cm⁻¹": "35i 96 128 139 158 167 179 181 195 205 218 225 244 305 327 334 350 442 472 485 505 537 546 612 639 778 811 828 862 1590 1594 3722 3733 3747 3772 3777 3781 3798 3804", "B3LYP-D4_atoms_Å": "Ru 0.000 0.000 0.000; O -1.251 -0.578 1.519; O 1.624 -1.092 1.011; O -0.397 -1.745 -0.955; O -1.437 0.976 -0.936; O 1.364 0.648 -1.600; O 0.591 1.619 1.064; H -1.701 -1.387 1.235; H 2.297 -0.481 1.353; H 1.266 -1.535 1.800; H 0.018 -1.757 -1.830; H -2.270 0.820 -0.463; H 1.929 1.384 -1.308; H 0.872 1.004 -2.359; H 0.180 1.607 1.941", "forms_compared_with_outer_waters": {"about": "Each is from its own search, and as DFT left it. Their free energies are by ωB97M-V and the learned potential's vibrations, and are unsure by about 10 kJ/mol. ", "forms": [{"form": "[Ru(OH)₄(H₂O)₂]⁻", "spin": "doublet", "shape": "octahedral", "donors": {"OH": 4, "H₂O": 2}, "free_energy_kJ_per_mol": 0}, {"form": "[Ru(OH)₄]⁻", "spin": "quartet", "shape": "square planar", "donors": {"OH": 4}, "free_energy_kJ_per_mol": 79}]}, "its_clusters_with_outer_waters": [{"hydrogen_bonds_given_to_the_outer_waters": 6, "hydrogen_bonds_taken_from_them": 8, "ωB97M-V_charge_on_them_e": -0.48, "B3LYP-D4_bonds_to_the_centre_Å": {"OH": [1.992, 2.029, 2.041, 2.088], "H₂O": [2.151, 2.154]}, "ωB97M-V_chemical_potential_less_that_with_no_outer_waters_kJ_per_mol": -70.6}, {"hydrogen_bonds_given_to_the_outer_waters": 6, "hydrogen_bonds_taken_from_them": 8, "ωB97M-V_charge_on_them_e": -0.48, "B3LYP-D4_bonds_to_the_centre_Å": {"OH": [1.992, 2.027, 2.041, 2.083], "H₂O": [2.143, 2.154]}, "ωB97M-V_chemical_potential_less_that_with_no_outer_waters_kJ_per_mol": -64.3}], "the_first_cluster's_B3LYP-D4_atoms_Å": "Ru 0.000 0.000 0.000; O -1.526 -0.087 1.422; O 1.269 -1.258 1.203; O -0.744 -1.692 -0.838; O -1.138 1.144 -1.168; O 1.631 0.107 -1.398; O 0.838 1.614 0.927; H -2.338 -0.393 0.992; H 2.036 -0.726 1.537; H 0.766 -1.558 2.001; H -0.233 -1.950 -1.619; H -2.057 1.179 -0.834; H 1.859 1.057 -1.542; H 1.400 -0.287 -2.281; H 0.209 2.031 1.541; O -3.949 -3.561 0.711; H -4.287 -3.198 1.543; H -2.968 -3.646 0.848; O -1.232 -3.674 0.900; H -1.018 -3.253 1.756; H -1.011 -2.965 0.230; O 3.065 0.643 1.903; H 3.144 0.795 2.856; H 2.246 1.151 1.613; O -3.393 -1.560 -1.196; H -3.710 -2.226 -0.547; H -2.397 -1.600 -1.115; O -1.476 0.312 -3.652; H -1.461 1.105 -4.207; H -1.355 0.646 -2.711; O -0.584 3.607 -1.851; H -0.794 2.645 -1.632; H -0.967 3.767 -2.726; O -1.657 2.377 2.243; H -1.991 2.416 3.150; H -1.703 1.404 1.963; O -3.953 1.007 -0.541; H -3.836 0.052 -0.790; H -4.434 1.403 -1.282; O 2.017 2.816 -1.123; H 1.255 3.236 -1.573; H 1.607 2.499 -0.269; O -0.627 -1.899 3.007; H -1.083 -1.151 2.484; H -0.673 -1.666 3.946; O -2.155 4.403 0.386; H -1.616 4.178 -0.401; H -1.994 3.671 1.023; O 0.820 -1.101 -3.658; H -0.024 -0.592 -3.789; H 1.338 -0.962 -4.465"}], "run_times": ["a search by a learned potential (OrbMol-v2, with a cheap continuum), with single points by B3LYP-D4 in C-PCM water in PySCF, 5 runs (3 to 18 atoms): 18 to 168 s each on 8 vCPUs (AMD EPYC).", "relaxation of the likeliest forms by B3LYP-D4 in C-PCM water, in PySCF, 7 runs (12 to 15 atoms): 127 to 1,032 s each on 8 vCPUs (AMD EPYC, Intel Xeon).", "a search by a learned potential (OrbMol-v2, with a cheap continuum), with single points and forces by B3LYP-D4 in C-PCM water in PySCF, 7 runs (9 to 15 atoms): 92 to 198 s each on 8 vCPUs (AMD EPYC, Intel Xeon).", "relaxation of the likeliest forms by B3LYP-D4 in C-PCM water, in PySCF, 6 runs (3 to 12 atoms): 17 to 930 s each on 4 vCPUs (AMD EPYC, Intel Xeon).", "vibrations by B3LYP-D4 in C-PCM water, in PySCF, 4 runs (2 to 12 atoms): 5 to 330 s each on 4 vCPUs (AMD EPYC).", "def2-TZVPD single points in PySCF, in four functionals in SMD water, and in ωB97M-V also in C-PCM and a vacuum, 20 runs (2 to 15 atoms): 5 to 541 s each on 4 vCPUs (AMD EPYC, Intel Xeon).", "vibrations by B3LYP-D4 in C-PCM water, in PySCF, 3 runs (15 atoms): 199 to 290 s each on 16 vCPUs (AMD EPYC).", "a search of outer waters by a learned potential (OrbMol-v2, with a cheap continuum), 8 runs (45 to 51 atoms): 419 to 1,205 s each on 32 vCPUs (AMD EPYC, Intel Xeon).", "relaxation with outer waters by B3LYP-D4 in C-PCM water, in PySCF, 12 runs (45 to 51 atoms): 802 to 1,719 s each on 16 vCPUs (AMD EPYC, Intel Xeon).", "def2-TZVPD single points in PySCF, in three functionals in SMD water, 8 runs (45 to 51 atoms): 781 to 1,469 s each on 16 vCPUs (AMD EPYC, Intel Xeon).", "vibrations with outer waters by B3LYP-D4 in C-PCM water, in PySCF, 12 runs (51 atoms): 1,264 to 1,993 s each on 32 vCPUs (AMD EPYC, Intel Xeon).", "a search by a learned potential (OrbMol-v2, with a cheap continuum and a closed-shell stand-in for the centre), with single points and forces by B3LYP-D4 in C-PCM water in PySCF, 4 runs (9 to 15 atoms): 75 to 212 s each on 8 vCPUs (AMD EPYC).", "a search of outer waters by a learned potential (OrbMol-v2, with a cheap continuum), with a closed-shell stand-in for the centre, 4 runs (45 to 51 atoms): 726 to 1,566 s each on 32 vCPUs (AMD EPYC).", "relaxation by B3LYP-D4 in C-PCM water, in PySCF (2 atoms): 17 s on 4 vCPUs (AMD EPYC)."]}